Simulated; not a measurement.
{"formula": "ScPtIn", "space_group": "P-62m", "property": "phonon-limited electrical resistivity", "method": {"name": "Harmonic phonons and their coupling to the electrons by linear response in PBEsol, with spin–orbit coupling, and then the Boltzmann equation, whose result our own script scales to the converged plasma energy", "program": "dft", "known_error": "In our tests on 16 heavy metals it gave 0.6 to 1.3 times the measured resistivities, and typically 0.85 times."}, "notes": ["The mesh of phonons stands for a supercell 17 Å wide. The electrons' smearing of 0.4 eV, with which the phonons were calculated, can hide a weak charge-density wave. For the sums over the Fermi surface, the phonons and their coupling were interpolated onto a much denser mesh.", "The resistivity that is given without an axis is the inverse of the conductivity's mean over directions, the mean free path is a mean too, and the plasma energy a root mean square.", "Spin fluctuations are left out, and if they are strong here they would add to the resistivity.", "In our tests on 19 superconductors, which were without spin–orbit coupling, λ in PBEsol missed the value inferred from experiment by a factor of 1.4 on average.", "It's in PBEsol since we don't run r²SCAN's linear response with spin–orbit coupling."], "caution": "Some of these results are doubtful; see the notes after them.", "structure": {"cell": {"a": 7.562, "c": 3.527}, "sites": [["Sc", "3f", 0.3994, 0, 0], ["Pt", "1a", 0, 0, 0], ["Pt", "2d", "1/3", "2/3", 0.5], ["In", "3g", 0.7274, 0, 0.5]], "relaxed_in": "r²SCAN", "starting_structure": "a calculated one from the Materials Project"}, "values": {"resistivity_300K_microohm_cm": 63, "resistivity_by_axis_300K_microohm_cm": {"a": 85, "c": 41}, "resistivity_rise_300K_percent_per_K": 0.35, "resistivity_77K_microohm_cm": 12, "resistivity_of_8nm_wire_along_best_of_three_axes_300K_microohm_cm": 46, "current_weighted_mean_free_path_300K_nm": 3.5, "drude_lifetime_300K_fs": 7.3, "electronic_thermal_conductivity_by_wiedemann_franz_300K_W_per_m_K": 12, "plasma_energy_eV": 3.3, "plasma_energy_by_axis_eV": {"a": 2.7, "c": 4.2}, "root_mean_square_fermi_speed_1e6_m_per_s": 0.33, "states_of_both_spins_at_fermi_level_per_eV_per_atom": 0.72, "electron_phonon_coupling_lambda": 0.57, "transport_electron_phonon_coupling": 0.68, "phonon_energy_below_which_half_of_the_transport_coupling_lies_meV": 8.6, "phonon_energy_below_which_half_of_the_resistivity_at_77K_lies_meV": 5.7}, "ground_state": {"method": "r²SCAN", "program": "dft", "energy_above_hull_meV_per_atom": 0, "magnetic_order": "none"}, "notes_on_the_results": {"notes": ["The values aren't for the structure given, but for the one to which it relaxes again in PBEsol without spin–orbit coupling, where its volume is 2.2% smaller.", "In μΩ cm, the resistivity is 1207 times the transport coupling, λ_tr, over the square of the plasma energy in eV, times 0.98 for how fully 300 K excites the phonons, and times 0.84 for the rest: the current favours the states that scatter least, and the bands change within kT of the Fermi level. The rise with temperature and the value at 77 K are by Ziman's formula, which at 77 K lay 10 to 80% above the full Boltzmann equation in our tests.", "The wire is a square one along c, the best of three directions at right angles, whose walls scatter every electron diffusely. Wires in other directions may differ: in our two tests on cubic metals, they gave up to 7% more in NiAl, and about twice as much in ReO₃.", "The mean free path isn't scaled to the converged plasma energy, and its convergence with the mesh for the Fermi surface wasn't checked. With an eighth of the points on the mesh for the Fermi surface, the resistivity comes out within 1%, and the wire's differs by 1%. The full mesh's density of states is within 3% of the converged one. There were 2 runs, in which the phonons' mesh, the k-points and the Fermi surface's mesh stood for supercells of the following widths. At 14, 28 and 84 Å, the softest phonons depended much on their interpolation, and λ was 0.57. The run at 17, 35 and 105 Å gave this result.", "The remaining notes are on the crystal's structure and ground state.", "Learned potentials relaxed some other structures of this formula and put them higher, and DFT didn't calculate them, so one may still be lower."]}, "run_times": {"this_property": ["PBEsol single point, 2 runs (9 atoms): 7 s (63 k-points) and 18 s (686 k-points) on 4 vCPUs (AMD EPYC).", "PBEsol relaxation (9 atoms, 275 k-points, 6 steps): 26 s on 4 vCPUs (AMD EPYC).", "PBEsol+SOC DFPT electron–phonon coupling with its ground state, Boltzmann resistivity and Eliashberg equations, 2 runs (9 atoms): 16 min (128 k-points, 16-point q-mesh, 3,456-point fine k- and q-mesh) and 90 min (360 k-points, 45-point q-mesh, 9,720-point fine k- and q-mesh) on 60 vCPUs.", "Together these used 106 vCPU-hours."]}}